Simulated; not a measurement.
{"formula": "MgSO4·H2O", "space_group": "C2/c", "property": "point defect", "of": {"defect": "Zn on Mg's site"}, "method": {"name": "HSE06 supercell at one k-point, with the atoms held where r²SCAN left them after a search in PBEsol, and corrected for its size", "program": "VASP 6.6.1, with our DFT code for the band gap and the permittivities, and pydefect 0.10.1 for the correction"}, "notes": ["Charges from +2 to −2 were calculated, in a supercell of 90 atoms whose images lie 10.3 Å apart. There, at one mean-value k-point, away from Γ, VASP relaxed 17 defect structures with PBEsol, and then, with r²SCAN, the best at each charge that the defect held. A relaxation stops, often at its first step in the second functional, once it is predicted to gain under 4 meV more in the first or 8 meV in the second, and that gain is counted. One that runs out of steps may have up to 50 meV left. The size correction (after Kumagai and Oba) uses a static permittivity of 4.5 to 7.8 by axis.", "An electron that might trap itself beside it wasn't sought.", "The remaining notes are on the crystal's structure and ground state.", "The gap in r²SCAN is typically 20 to 30% too narrow, by our tests."], "caution": "Some of these results are doubtful; see the notes after them.", "values": {"stable_charges": null, "transition_levels": null}, "structure": {"cell": {"a": 6.783, "b": 7.775, "c": 7.507, "beta": 116.09}, "sites": [["Mg", "4c", 0.25, 0.25, 0], ["H", "8f", 0.0875, 0.0439, 0.7057], ["S", "4e", 0, 0.4113, 0.25], ["O", "4e", 0, 0.8812, 0.25], ["O", "8f", 0.0259, 0.3037, 0.1013], ["O", "8f", 0.1972, 0.477, 0.8466]], "relaxed_in": "r²SCAN", "starting_structure": "a measured one from the Crystallography Open Database"}, "ground_state": {"method": "r²SCAN", "program": "our DFT code", "energy_above_hull_meV_per_atom": 0, "magnetic_order": "none"}, "notes_on_the_results": {"notes": ["VASP then ran HSE06 on four of the defect's structures and on the perfect cell, with the atoms held. Those are the states that were stable in r²SCAN or might become so, and the hybrid hasn't tested any other charge. The valence-band top is the perfect cell's highest level, moved by r²SCAN's step from its k-point to the true top, and the gap of 7.7 eV is HSE06's by our DFT code.", "Its levels in HSE06 aren't settled, since the study in r²SCAN, with self-interaction taken out, traps a hole on it, and the hybrid binds it less than that study does, and by under 0.6 eV if at all, on a structure from that study.", "Counting from the valence-band top, the study from r²SCAN's energies, in the same gap, has (+1/0) at 0.96 eV; (0/−2) at 7.11 eV. That study's energy at a charge of +1 isn't plain r²SCAN's, whose self-interaction tends to spread a carrier. The trapped hole's energy is taken from its orbital, as calculated in the same structure without that carrier. Not all of that study's levels are settled.", "These further numbers aren't settled. By HSE06's own states, at +1, 0, −1 and −2, (+1/0) lies 0.16 eV inside the valence band, and (0/−2) lies 0.53 eV below the conduction-band bottom."], "on_the_method": {"known_error": "This sort of defect wasn't checked systematically, but donors' levels deeper than 0.1 eV were 0.3 eV from measured ones on average, and anion vacancies' 0.5 eV."}}, "run_times": {"this_property": ["Our DFT code, r²SCAN single point (18 atoms, 63 k-points): 14 s on 4 vCPUs (Intel Xeon).", "Our DFT code, HSE06 single point (18 atoms, 30 k-points): 28 s on 16 vCPUs (Intel Xeon).", "Our DFT code, r²SCAN single point with band energies (18 atoms, 135 k-points, bands at 4 k-points): 21 s on 4 vCPUs (Intel Xeon).", "Our DFT code, r²SCAN DFPT Γ-point phonons, permittivity and Born charges with their ground state (18 atoms, 63 k-points, further k-points of its own for the field's response): 24 s on 16 vCPUs (AMD EPYC).", "pydefect, finite-size charge corrections, 26 runs: 2 to 3 s each on 4 vCPUs, summing to 58 s.", "Its runs, timed or not, include those on the perfect crystal, and the semilocal search for the defect's structures."]}}